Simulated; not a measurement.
{"property": "core-level binding energies and their shifts (XPS)", "surface": "Mo(110), with half a layer of O in threefold hollows (2×1)", "species": "GeH4 (germane), adsorbed whole. 1 of its H is bonded to 1 Mo of the surface.", "structure_from": "r²SCAN+rVV10 in our DFT code relaxed it, after a search with a learned potential. It's the lowest structure found in which the adsorbate stays whole, but the search also met a lower product of a reaction. In that functional it lies at -0.48 eV from the clean slab and the free adsorbate.", "series": ["Core levels after adsorption of the hydrides of Ge, As, Se and Br on Mo(110), with half a layer of O in threefold hollows (2×1), changing the element", "Core levels after adsorption of the compounds MH4 on Mo(110), with half a layer of O in threefold hollows (2×1), changing the central atom M", "Core levels after adsorption of GeH4 on metals with adsorbed O, changing the metal, with its usual cover of O", "Core levels after adsorption of GeH4 on the metals, nitrides and oxides that meet in selective deposition, changing the surface"], "slab": "The slab was cut from the bulk crystal, with 4 atomic layers. The lowest 2 are held at the bulk's places. Here its cell has 64 Mo, 8 O, Ge and 4 H in all, on 1.12 nm², which makes 0.89 of the added species per nm². The pattern of O is borrowed from W(110).", "definition": "A binding energy is the energy that takes one electron out of that atom's core shell, with the other electrons relaxed and the nuclei held, as in the main line of an X-ray photoelectron spectrum (XPS). It counts from the Fermi level. For a shift from a gas, the clean face's work function is added. A shift is this line less the other, so that a positive one is a higher binding energy. Its initial-state part is the change in the depth of the shell's Kohn–Sham level without a hole, and its final-state part is the rest, which is negative where the hole is better screened. Satellites, multiplets and vibrations are left out.", "method": "Plane-wave PAW DFT in VASP 6.6.1, in r²SCAN, RPBE and PBEsol, all on that one structure, with a cutoff of 450 eV, real-space projectors, Gaussian smearing of 0.15 eV, a Γ-centred 3×3 mesh, and the Coulomb kernel cut off across the vacuum. The PAW files are Mo_sv, O, Ge_d and H. Each energy is the difference of two self-consistent total energies, with and without the hole (ΔSCF). The hole is spherical and has no spin, and the rest of the core is frozen. The runs have no spin. The electron goes to the Fermi level. Our own classical correction, for a charge and its mirror image with the calculated dipole, takes out the repulsion of the hole's periodic images. Ge's 3d shell is in the valence, so a hole in its 3p shell stands in for one in 3d. Charges are Bader's, from critic2, and count the hole's own. They're only a rough guide to a shift, since a hole makes its atom's basin swell, and the border between two atoms of one element moves easily. So a species' gain of Bader electrons overstates what the hole draws from the slab, most of all where its atom is bonded to the surface. A bond here is a distance within about 0.4 Å of the sum of two covalent radii.", "scale": "The calculation gives only differences, so each functional is made to match one measured line of each element, which no shift depends on: Ge 3d5/2 at 36.85 eV in GeH4 gas (our estimate from the unresolved doublet's 36.9 eV in Perry and Jolly, 1973, on a later calibration); Mo 3d5/2 at 227.9 eV from the Fermi level in molybdenum (as given by the X-Ray Data Booklet).", "known_errors": "Our lab check was on faces of metals, clean and with atoms or small molecules. r²SCAN missed 19 measured shifts of the substrate's own top atoms by 0.07 eV on average, or 20% of their mean size (RPBE by 0.06 eV and PBEsol by 0.06 eV), and by 0.1 at most, and had the right sign in 15 of the 15 of 0.2 eV or more. It missed 34 binding energies by 0.20 eV on average, or 0.05% (RPBE by 0.26 eV and PBEsol by 0.27 eV), and by 0.7 at most. In a change of those from one species or surface to another it missed by 0.29 eV, or 23% of the changes' mean size. That met our own marks. It had no case like this one, with such a species on this sort of substrate, so these values' errors may be larger. On the molecules by which we chose the PAW files, r²SCAN's shifts differed on average from those of all-electron PySCF, whose whole core relaxes, by 0.04 eV for Ge (1%; 5 molecules; 0.10 eV in the final-state part alone) and 0.17 eV for Mo (3%; 4 molecules; 0.04 eV in the final-state part alone). In tests on Al, Cu or Ru, a line moved by 0.02 eV on average and 0.07 at most with the holes twice as far apart, at the same coverage (6 holes, in PBEsol); by 0.01 eV on average and 0.02 at most with a finer k-mesh (6 holes, in PBEsol); by 0.04 eV on average and 0.14 at most with a cutoff of 600 eV and exact projectors (6 holes, in r²SCAN). At the top of a tall species the holes' distance moved one by 0.11 eV. No thicker slab of a metal was tested. No shift of a surface species from a free molecule was checked against measurements, and such a one also has the error of the face's vacuum level. The lines are for this coverage, and include the field of the species in the other cells. In three PBEsol tests outside metals, a quarter of the coverage moved a line by 0.14 to 0.37 eV, or 14 to 27% of the species' change to the vacuum level. A line also depends on its structure: bonds 0.02 Å shorter moved one molecule's Hf 4f by 0.22 eV.", "substrate": {"about": "Its own lines are of a hole in a supercell of 64 atoms of the bulk crystal, at the slab's calculated lattice. The scales' crystals have lattices of their own, so even a pure metal's line can differ a little from the one that sets its scale.", "binding_energy_eV": {"Mo 3d5/2": {"r²SCAN": 227.9, "RPBE": 227.9, "PBEsol": 227.9}}, "clean_face's_work_function_eV": {"r²SCAN": 5.09, "RPBE": 4.9, "PBEsol": 5.16}, "work_function_with_the_species_in_r²SCAN_eV": 4.57}, "lines": [{"line": "Ge 3d5/2", "atom": "Ge1", "which_is": "Ge in GeH4, bonded to 4 H", "atoms_like_it_with_itself": 1, "bond_lengths_ang": {"H": [1.51, 1.52, 1.52, 1.62]}, "height_over_the_clean_face's_outermost_heavy_atom_ang": 2.1, "binding_energy_eV": {"r²SCAN": 30.18, "RPBE": 30.23, "PBEsol": 30.11}, "shifts": [{"from": "free GeH4's Ge bonded to 4 H", "eV": {"r²SCAN": -1.57, "RPBE": -1.71, "PBEsol": -1.58}, "initial-state_part_in_r²SCAN_eV": 1.35, "final-state_part_in_r²SCAN_eV": -2.92}], "in_r²SCAN": {"bader_charge_without_and_with_the_hole_e": [1.25, 1.05], "species'_gain_of_bader_electrons_with_the_hole": 0.59, "correction_for_the_hole's_images_already_included_eV": -0.04}}, {"line": "Mo 3d5/2", "atom": "Mo2", "which_is": "surface Mo bonded to H, O and 10 Mo", "atoms_like_it_with_itself": 1, "bond_lengths_ang": {"H": [1.98], "O": [2.08], "Mo": "2.61 to 3.22"}, "height_over_the_clean_face's_outermost_heavy_atom_ang": -1.1, "binding_energy_eV": {"r²SCAN": 228.05, "RPBE": 228.01, "PBEsol": 228.01}, "shifts": [{"from": "the substrate's own line", "eV": {"r²SCAN": 0.15, "RPBE": 0.11, "PBEsol": 0.11}, "initial-state_part_in_r²SCAN_eV": 0.29, "final-state_part_in_r²SCAN_eV": -0.14}], "in_r²SCAN": {"bader_charge_without_and_with_the_hole_e": [0.42, -0.02], "correction_for_the_hole's_images_already_included_eV": 0.0}}], "agreement_of_the_functionals": {"shifts_whose_sign_they_agree_on": 2, "shifts_whose_sign_they_disagree_on": 0, "their_mean_span": "0.09 eV, or 11% of the shifts' mean size"}, "clean_face's_top_atoms'_binding_energies_in_r²SCAN_eV": ["Mo bonded to 2 O and 10 Mo, 1.1 Å deep: 228.29", "Mo bonded to O and 10 Mo, 1.2 Å deep: 228.05", "Mo bonded to 14 Mo, 3.4 Å deep: 228.01"], "structure": {"about": "In Å, with z along the outward normal. The atoms with lines are numbered, and the rest of the species and the slab's nearest atoms follow.", "cell_ang": [[10.891, 0.0, 0.0], [-3.63, 10.268, 0.0], [0.0, 0.0, 21.0]], "atoms": ["Ge1 0.00 0.00 0.00", "Mo2 0.44 0.14 -3.19", "H 0.32 1.39 0.50", "H 1.19 -0.93 -0.02", "H -0.56 0.28 -1.49", "H -1.22 -0.61 0.67", "O 1.95 1.04 -2.06", "Mo -2.16 0.07 -3.23", "O 2.79 -1.56 -2.08", "Mo 1.36 -2.38 -3.27", "Mo -0.35 -1.17 -5.47", "Mo 1.48 1.39 -5.42", "Mo -0.45 2.77 -3.30", "Mo 3.31 0.07 -3.21", "O -2.67 -1.57 -2.09", "Mo -1.26 1.39 -5.47", "Mo -1.24 -2.51 -3.22", "O -3.57 1.01 -2.09", "Mo 2.40 2.63 -3.22", "Mo 2.37 -1.16 -5.41", "O 0.97 3.57 -2.10"]}, "run_times": ["the ground state of a slab in VASP, in PBEsol and then RPBE and then r²SCAN (77 atoms): 1,816 s on 16 vCPUs (AMD EPYC).", "a core hole of a slab in VASP, in PBEsol and then RPBE and then r²SCAN, 2 runs (77 atoms): 2,143 to 3,888 s each on 16 vCPUs (AMD EPYC)."]}